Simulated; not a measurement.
{"formula": "ScMn4Ga8", "space_group": "I4/mmm", "property": "orbital make-up of the electronic states", "method": {"name": "r²SCAN, with Löwdin's projections of the states", "program": "our DFT code", "known_error": "In our tests on 61 crystals, our DFT code and VASP agreed within 0.05 eV on a centre and 1 point on a share nine times in ten, but another choice of orbitals often changes a share by 10 to 60% of itself, and typically moves a centre by 0.1 eV, or by 0.3 for an early metal's d and 0.7 for a metal's p."}, "notes": ["Our DFT code projects the states on free atoms' orbitals, made orthogonal by Löwdin's method, and our own script averages over energy, so counts and shares are approximate.", "A shell's centre is the mean energy of the middle 80% of its filled states, over all its element's atoms, and its marks are the means around their 10% and 90% points. Its count includes its share of the bonds, so a formally empty shell has one too.", "Energies are from the Fermi level, and states are counted down to −12 eV, or −17 for Sc 3d, Ga 4s and Ga 4p. A shell may have gaps between its marks, so its centre is a mean and needn't be a level. Weight in a distant band can pull a mark far out, and the centre too.", "Densities of states are of both spins, and are converged to about 5%, except beside narrow peaks and in dips. Those at the Fermi level are averaged over about 0.1 eV, so beside a steep edge they take in its tail.", "The rest of the states lies in shells that aren't named, such as most elements' outer s, or in no orbital, as between the atoms. Most metals' empty p shells aren't projected on, so their neighbours' counts and shares take in part of that weight.", "The d shell of Sc is wide enough to take in part of the neighbours' states, so its weight in the filled states and at the Fermi level can be too high.", "The remaining notes are on the crystal's structure and ground state.", "r²SCAN can give a metal moments that are too large, or that the real one lacks, and can choose the wrong order."], "caution": "The crystal's structure or ground state is in some doubt; see the notes after the results.", "structure": {"cell": {"a": 8.694, "c": 5.2}, "sites": [["Sc", "2a", 0, 0, 0], ["Mn", "8f", 0.25, 0.25, 0.25], ["Ga", "8i", 0.3276, 0, 0], ["Ga", "8j", 0.271, 0.5, 0]], "relaxed_in": "r²SCAN", "starting_structure": "a calculated one from the Alexandria database"}, "values": {"filled_shells": {"Sc 3d": {"electrons_per_atom": 1.9, "centre_eV": -1.94, "lower_mark_eV": -6.1, "upper_mark_eV": -0.3}, "Mn 3d": {"electrons_per_atom": 5.8, "centre_eV": -2.22, "lower_mark_eV": -4.3, "upper_mark_eV": -0.6}, "Ga 4s": {"electrons_per_atom": 1.1, "centre_eV": -6.89, "lower_mark_eV": -10.3, "upper_mark_eV": -2.6}, "Ga 4p": {"electrons_per_atom": 2.3, "centre_eV": -3.9, "lower_mark_eV": -8.7, "upper_mark_eV": -0.9}}, "states_at_the_fermi_level_per_eV_per_atom": 0.46, "mean_states_per_eV_per_atom_in_ranges_from_the_fermi_level": {"−1.5 to 0 eV": 0.62, "−0.3 to 0 eV": 0.54, "0 to 0.3 eV": 0.42, "0 to 1.5 eV": 0.5}, "shares_at_the_fermi_level_percent": {"Mn 3d": 59, "Ga 4p": 23, "Sc 3d": 10, "Ga 4s": 4, "the rest": 4}, "states_at_the_fermi_level_per_eV_per_atom_of_its_element": {"Sc 3d": 0.57, "Mn 3d": 0.88, "Ga 4s": 0.031, "Ga 4p": 0.17}}, "ground_state": {"method": "r²SCAN", "program": "our DFT code", "energy_above_hull_meV_per_atom": 58, "magnetic_order": "ferromagnetic", "kind_of_order_is_decided_in_this_method": false}, "notes_on_the_results": {"notes": ["Within 1.5 eV of the Fermi level the density of states, per eV and atom and averaged over about 0.1 eV, is highest (0.99) at the lower end of that range. Within 1.5 eV of the Fermi level it is lowest (0.41) at +0.45 eV.", "The remaining notes are on the crystal's structure and ground state.", "The magnetic order is undecided, since the lowest states are too close to rank with confidence."]}, "run_times": {"this_property": ["Our DFT code, r²SCAN single point with density of states (13 atoms, 8×8×8 k-mesh, 15×15×15 k-mesh for the density of states, spin-polarised): 55 s on 16 vCPUs (AMD EPYC)."]}}